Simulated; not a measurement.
{"formula": "K2Se", "space_group": "Fm-3m", "property": "relaxed structure and ground state", "method": {"name": "r²SCANh", "program": "dft", "in_general": "The crystal is relaxed with density functional theory in a plane-wave PAW code, using r²SCANh, a hybrid of r²SCAN with a tenth of exact exchange, with spin. DFT starts from a learned potential's guess (PET-MAD or PET-OMat) where that lies near the starting structure, and from the starting structure too where the guess goes far. A few collinear magnetic orders are tried wherever a moment survives, and the relaxation keeps the starting symmetry unless such an order lowers it. All this is at 0 K, for perfectly ordered crystals, without zero-point energy, spin–orbit coupling, a Hubbard U or long-range dispersion forces. Here r²SCAN relaxes each crystal first and searches its magnetic orders. r²SCANh then relaxes it again on a coarser k-mesh, and its energy is corrected to the usual mesh by the change that r²SCAN shows between the two. That leaves an error of about 2 meV per atom in an insulator, and up to 20 in a metal. Where both functionals give a crystal no moments and a gap of over 0.15 eV, and r²SCAN shows that the coarser mesh displaces its structure, that is corrected in the same way."}, "structure": {"cell": {"a": 7.679}, "sites": [["K", "8c", 0.25, 0.25, 0.25], ["Se", "4a", 0, 0, 0]], "relaxed_in": "r²SCANh", "starting_structure": "a measured one from the Crystallography Open Database", "before_relaxation": {"space_group": "Fm-3m", "cell": {"a": 7.676}, "sites": [["K", "8c", 0.25, 0.25, 0.25], ["Se", "4a", 0, 0, 0]]}}, "values": {"volume_Å3_per_atom": 37.73, "density_g_per_cm3": 2.31, "formation_energy_eV_per_atom": -1.317, "band_gap_eV": 3.07, "least_direct_gap_eV": 3.19, "magnetic_order": "none"}, "measured": ["Measured at an unlisted temperature: a = 7.676 Å (Zintl et al., Zeitschrift für Elektrochemie und angewandte physikalische Chemie 40, 588, 1934; COD 1011376). Cells that old were often given in kX units, and so may be 0.2% too short. The relaxed volume is 0.1% larger."], "notes_on_the_results": {"notes": ["Relaxed K₂Se: space group Fm-3m, 3 atoms in the primitive cell, 37.73 Å³ per atom, 2.31 g/cm³", "Neighbours: K has 4 Se at 3.33 Å [KSe₄ tetrahedron]. Se has 8 K at 3.33 Å [SeK₈ cube]. The shortest K–K distance is 3.84 Å.", "Formation energy: −1.317 eV per atom, from bcc K (space group Im-3m) and trigonal Se (space group P3_121).", "Magnetism: no moments.", "r²SCAN had relaxed the crystal to 37.78 Å³ per atom.", "Band gap (r²SCANh): 3.07 eV, indirect, from X to Γ. The least direct gap is 3.19 eV, at Γ. On this structure r²SCAN's gap is 2.55 eV, and its least direct gap is 2.68 eV."]}, "run_times": {"this_calculation": ["r²SCAN single point, 3 runs (3 atoms): from 2 s (4×4×4 k-mesh) to 5 s (5×5×5 k-mesh, spin-polarised) on 4 vCPUs (Intel Xeon), summing to 11 s.", "r²SCAN relaxation, 2 runs (3 atoms): 4 s (7×7×7 k-mesh, 2 steps) and 5 s (5×5×5 k-mesh, 4 steps) on 4 vCPUs (Intel Xeon).", "r²SCANh relaxation (3 atoms, 4×4×4 k-mesh, 3 steps): 14 s on 16 vCPUs (AMD EPYC).", "r²SCAN single point with band energies, 2 runs (3 atoms, 5×5×5 k-mesh): 2 s (bands at 12 k-points) and 3 s (bands at 30 k-points) on 4 vCPUs.", "r²SCANh single point with band energies (3 atoms, 5×5×5 k-mesh, bands at 2 k-points): 26 s on 16 vCPUs (Intel Xeon).", "Together these used 12 vCPU-minutes."]}}